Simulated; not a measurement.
{"formula": "Zr2Nb2Au", "space_group": "I4/mmm", "property": "relaxed structure and formation energy", "method": {"name": "r²SCAN", "program": "our DFT code", "known_error": "On alloys and other crystals with few anions or none in our tests, it missed measured formation enthalpies by 0.05 eV per atom and volumes by 1.5% on average. Its competing phases and elements may have used one too. Put on one zero, their energies agreed within 0.13 meV per atom in nine of ten, but about one magnetic run in fifty ended in another state."}, "notes": ["A learned potential took the relaxation's first steps, and DFT finished it. No distortion of lower symmetry was looked for, except any that an order of spins or orbitals brings, so the crystal may be unstable against one.", "The values with spin–orbit coupling rest on a further run, with no atom moved. All the others leave it out. In our tests on six compounds, our DFT code and VASP differed by 0.01 eV per atom on average in the coupling's effect on the formation energy.", "The hull is built from a list of measured and predicted phases of these elements, in the same method. Most of those were relaxed by a learned potential and then loosely by DFT, which in a few left the potential's cell as it was.", "In our tests the cohesive energies of 22 transition metals missed by 0.4 eV per atom on average, and a compound carries its elements' errors in proportion.", "The states at the Fermi level are averaged over about 0.1 eV.", "The formation energy is relative to ω-Zr (lower in r²SCAN than its usual form), bcc Nb and fcc Au.", "Our list of phases has no other structure of this formula, so none was compared."], "values": {"formation_energy_eV_per_atom": -0.269, "energy_above_hull_meV_per_atom": 2, "cohesive_energy_eV_per_atom": 5.8, "band_gap_eV": 0.0, "states_at_fermi_level_per_eV_per_atom": 0.83, "unenhanced_sommerfeld_coefficient_mJ_per_K2_per_mol_of_atoms": 1.96, "density_g_per_cm3": 9.59, "volume_Å3_per_atom": 19.58, "magnetic_order": "none", "formation_energy_with_spin_orbit_eV_per_atom": -0.286, "band_gap_with_spin_orbit_eV": 0.0, "states_at_fermi_level_with_spin_orbit_per_eV_per_atom": 0.81, "dimensions_of_bonding": 3, "is_polar": false, "nearest_neighbours_Å": {"Nb–Nb": 2.84, "Zr–Au": 2.97}, "neighbours": {"Zr": "4 Au at 2.97 Å, 5 Nb (4 at 2.97 and 1 at 3.24 Å) and 5 Zr (4 at 3.41 and 1 at 3.46 Å)", "Nb": "8 Nb (4 at 2.84 and 4 at 3.41 Å), 5 Zr (4 at 2.97 and 1 at 3.24 Å) and 1 Au at 3.47 Å", "Au": "8 Zr at 2.97 Å, 4 Au at 3.41 Å and 2 Nb at 3.47 Å"}, "lowest_mixture_of_other_formulas": [{"formula": "Zr2Au", "space_group": "I4/mmm", "share_of_atoms": 0.6, "formation_energy_eV_per_atom": -0.452, "structure_is_from": "the Materials Project"}, {"formula": "Nb", "share_of_atoms": 0.4}], "energy_above_that_mixture_meV_per_atom": 2}, "structure": {"cell": {"a": 3.408, "c": 16.866}, "sites": [["Zr", "4e", 0, 0, 0.3975], ["Nb", "4e", 0, 0, 0.2056], ["Au", "2a", 0, 0, 0]], "relaxed_in": "r²SCAN", "before_relaxation": {"source": "a guess, made by putting other elements into another crystal's structure, and relaxing or resizing it with learned potentials", "space_group": "I4/mmm", "cell": {"a": 3.425, "c": 16.787}, "sites": [["Zr", "4e", 0, 0, 0.3976], ["Nb", "4e", 0, 0, 0.2052], ["Au", "2a", 0, 0, 0]]}}, "notes_on_the_results": {"notes": ["The relaxed crystal is itself among the listed phases, one built by analogy with a form of Zr₂Nb₂Rh.", "No lower state came from starting with parallel or opposed spins."]}, "run_times": {"relaxation_and_ground_state": ["The learned potential PET-MAD, first guess at the structure, which DFT may not use (5 atoms): 11 s on 4 vCPUs (Intel Xeon).", "Our DFT code, r²SCAN single point, 16 runs: from 8 s (5 atoms, 400 k-points, light settings) to 24 s (10 atoms, 200 k-points, spin-polarised, light settings) on 4 vCPUs (AMD EPYC), summing to 4.1 min.", "Our DFT code, r²SCAN relaxation (5 atoms, 512 k-points, 6 steps): 18 s on 4 vCPUs (AMD EPYC).", "Our DFT code, r²SCAN single point with band energies (5 atoms, 512 k-points, bands at 198 k-points): 15 s on 4 vCPUs (AMD EPYC).", "Our DFT code, r²SCAN single point with density of states (5 atoms, 243 k-points, 1,944-point k-mesh for the density of states): 13 s on 4 vCPUs (AMD EPYC).", "Our DFT code, r²SCAN+SOC single point with density of states (5 atoms, 243 k-points, 1,944-point k-mesh for the density of states): 12 s on 16 vCPUs (AMD EPYC).", "Together these used 23 vCPU-minutes."]}}